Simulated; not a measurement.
{"material": "amorphous Si oxynitride with 48% N", "nominal_atomic_percent": {"N": 29.63, "O": 32.1, "Si": 38.27}, "how_its_cells_were_made": "The learned potential PET-MAD-S 1.6 cooled 6 melts of about 102 atoms (starting temperature 4000 to 4300 K) at 88 to 95 K/ps, with its pressure corrected to DFT's, to 45% of their starting temperature, and then to 300 K in a few ps. VASP, in r²SCAN+rVV10 without spin, then relaxed each glass's atoms and volume at 0 K. Springs kept the hot anions from pairing. So fast a quench leaves more disorder than a real glass has, and the composition may really crystallise or unmix.", "cell": "Number 5 of 6. One cell's values scatter about the glass's.", "atoms_in_the_cell": {"N": 30, "O": 33, "Si": 39}, "structure": {"method": "A learned potential's quench, last relaxed in r²SCAN+rVV10 by our DFT code.", "cubic_cell_side_angstrom": 10.635, "positions_angstrom": {"N": [[6.56, 0.4, 10.36], [2.08, 7.54, 7.58], [0.05, 9.32, 4.93], [9.42, 1.1, 10.58], [7.39, 4.97, 5.45], [9.75, 2.82, 8.41], [4.49, 7.86, 2.83], [9.95, 4.3, 6.2], [5.29, 10.35, 2.23], [2.6, 8.0, 4.63], [8.26, 5.37, 8.12], [0.75, 4.12, 3.95], [8.56, 0.18, 8.12], [2.46, 10.61, 6.08], [7.98, 6.2, 0.26], [2.27, 3.13, 1.97], [10.05, 8.02, 7.6], [2.79, 3.29, 9.22], [3.1, 10.29, 3.35], [6.78, 6.36, 2.91], [10.27, 1.08, 6.13], [0.56, 5.33, 8.53], [5.56, 9.32, 4.96], [2.37, 5.28, 5.87], [6.24, 7.1, 6.97], [0.45, 6.67, 5.49], [8.66, 9.09, 9.91], [3.57, 1.16, 8.32], [6.47, 8.34, 0.85], [4.32, 9.02, 7.53]], "O": [[8.69, 2.93, 4.17], [4.29, 3.63, 6.85], [0.32, 3.63, 10.46], [8.52, 7.33, 5.69], [1.42, 1.58, 4.28], [9.16, 5.27, 2.87], [8.01, 10.44, 5.37], [7.43, 1.83, 2.18], [2.91, 8.75, 9.97], [9.88, 2.94, 1.95], [2.73, 5.2, 0.06], [4.66, 2.15, 2.37], [4.87, 5.44, 4.84], [2.94, 5.71, 2.84], [0.79, 9.79, 0.78], [7.96, 2.45, 6.55], [2.01, 7.83, 1.75], [0.71, 7.49, 10.02], [4.15, 6.66, 9.02], [0.34, 10.09, 8.91], [5.44, 0.56, 6.66], [4.87, 6.11, 0.95], [3.36, 3.23, 4.49], [3.57, 0.84, 0.5], [8.21, 3.66, 10.33], [8.89, 7.8, 1.81], [6.14, 1.41, 4.39], [9.51, 0.61, 3.37], [5.85, 4.79, 9.64], [1.37, 1.36, 10.13], [1.86, 2.58, 6.77], [0.72, 5.32, 1.58], [6.25, 3.84, 3.3]], "Si": [[6.11, 2.28, 3.03], [10.46, 4.37, 2.55], [2.01, 2.97, 3.61], [9.59, 0.04, 4.9], [6.4, 0.19, 5.38], [4.51, 5.59, 10.14], [0.27, 0.25, 10.33], [4.64, 9.39, 3.49], [1.61, 8.47, 0.33], [0.66, 4.98, 5.39], [3.89, 0.74, 2.1], [8.89, 2.02, 2.86], [9.58, 2.77, 10.12], [8.09, 0.16, 9.82], [3.38, 8.02, 8.56], [9.56, 9.4, 8.46], [3.22, 2.74, 7.68], [9.15, 1.61, 7.34], [8.47, 3.66, 5.56], [0.63, 7.08, 8.43], [5.68, 7.17, 1.88], [8.27, 6.29, 2.04], [8.1, 7.94, 0.34], [9.78, 4.48, 7.88], [6.33, 5.2, 4.13], [1.33, 1.32, 5.91], [7.62, 6.24, 6.62], [6.1, 9.98, 0.85], [2.26, 4.76, 1.69], [2.92, 7.32, 3.0], [7.53, 5.03, 9.71], [5.45, 8.36, 6.41], [1.99, 9.65, 4.66], [10.03, 7.91, 5.83], [2.91, 1.61, 9.86], [3.92, 0.02, 7.11], [3.78, 4.42, 5.49], [1.5, 4.35, 9.64], [2.07, 6.95, 5.94]]}}, "density": {"method": "The volume that VASP's r²SCAN+rVV10 gave after the learned potential's quench.", "known_error": "It was 4% from the measured density (root mean square) in 45 oxide glasses and dense films.", "g_per_cm3": 2.82}, "thermal_conductivity": {"method": "Calculated by the harmonic theory of Allen and Feldman, in r²SCAN+rVV10 without spin, by our plane-wave PAW DFT code. That relaxed the cell's atoms again at its volume, to 0.003 eV/Å, and found its force constants by perturbation theory, at 500 eV and Γ. They were interpolated to 4×4×4 wavevectors, with the long-ranged forces of the Born charges. A mode's diffusivity sums its couplings to the others by the heat flux, and we gave that sum's delta function a Gaussian's standard deviation of 1.7 meV, which is four spacings of the lower half of the modes. The modes have Bose–Einstein statistics, and the structure is frozen at every temperature. Anharmonicity, the long free paths of sound waves, any electrons' heat and a film's interfaces are left out.", "known_error": "It usually reads low, and it failed its check on films. For about 55 bulk oxide glasses at room temperature, it gave a median 0.8 of the measured value, and 0.65 to 1.1 for eight in ten. About a quarter of those were measured as diffusivities, which we multiplied by our own heat capacities. For 19 oxide and nitride films the median was 0.8 too, but that range was 0.5 to 1.6, and it predicted the changes between one laboratory's films no better than assuming none. In–Zn and In–Ga–Zn oxides read 0.45 to 0.75, and no oxide of Hf or Zr could be checked. Other temperatures are nearly unchecked, and the cold values can be much lower still, as Si₃N₄'s was at 100 K.", "at_300_k_w_per_m_k": 1.15, "along_x_y_and_z_at_300_k_w_per_m_k": [1.1, 1.23, 1.11], "by_temperature_w_per_m_k": {"100 K": 0.447, "150 K": 0.702, "200 K": 0.894, "250 K": 1.04, "300 K": 1.15, "400 K": 1.3, "500 K": 1.39, "600 K": 1.45}}, "dielectric_response": {"method": "Perturbation theory in r²SCAN+rVV10 by our DFT code, on a shifted 2×2×2 mesh, with the ions' part from the harmonic modes at Γ. One soft mode can dominate that part in a cell.", "known_error": "These weren't themselves checked against measurements. In 356 oxide cells both constants were a median 2% above those of a method in VASP, whose static constant erred by about 25% against measured oxides. That one was 1.6 to 1.8 times too high for five of nine films with much La or Zr, and only 0.4 to 0.6 of the four highest measured constants, those of Nb₂O₅, SrTa₂O₆, LaLuO₃ and a bismuth borate.", "electronic_dielectric_constant": 3.19, "static_dielectric_constant": 6.46, "mean_born_charges_e": {"N": -2.21, "O": -1.84, "Si": 3.26}}, "run_times": ["r²SCAN+rVV10 relaxation, perturbation theory with a field and Allen–Feldman sums in our DFT code (102 atoms): 374 s on 16 vCPUs (AMD EPYC)."]}